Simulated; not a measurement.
{"formula": "Ba2SrB18", "space_group": "P4/mmm", "property": "optical response and colour of a metal", "method": {"name": "r²SCAN", "program": "dft", "known_error": "In our tests on 21 metals, its reflectance near 633 nm missed the measured one by 4 percentage points in the median, but by 19 to 28 in copper, TiN and AuAl₂, and in an earlier test by 38 in VN."}, "notes": ["The spectrum is that of independent particles, without local fields or spin–orbit coupling. The free electrons' damping isn't calculated, but taken as 0.1 eV. The transitions between bands are smeared by 0.1 eV, and their lifetimes, which would smooth peaks and dips, are left out.", "A reflectance is a flat surface's at normal incidence, and the colour is that of its mirror reflection in daylight. They and ε are means over polarisations. The film is free-standing and has that mean ε, and the sunlight is AM1.5G. The sphere is far smaller than the wavelength, and a value for a range is a mean over photon energy."], "caution": "Some of these results are doubtful; see the notes after them.", "structure": {"cell": {"a": 4.242, "c": 12.727}, "sites": [["Ba", "2g", 0, 0, 0.3321], ["Sr", "1a", 0, 0, 0], ["B", "2h", 0.5, 0.5, 0.0668], ["B", "2h", 0.5, 0.5, 0.2631], ["B", "2h", 0.5, 0.5, 0.4013], ["B", "4o", 0.2052, 0.5, 0.5], ["B", "8t", 0.2047, 0.5, 0.1642]], "relaxed_in": "r²SCAN", "starting_structure": "a calculated one from the Materials Project"}, "values": {"unscreened_plasma_energy_of_free_electrons_eV": null, "polarisation_of_plasmon_and_onset": "none, as they are those of the mean ε", "lowest_plasmon_eV": null, "interband_onset_eV": 1.92, "reflectance_percent": {"450 nm": 31, "550 nm": 32, "633 nm": 31, "650 nm": 31}, "permittivity_at_633_nm": {"ε1": 12, "ε2": 1.5}, "interband_ε2": {"0.5 eV": 0.0, "0.75 eV": 0.01, "1 eV": 0.03, "1.25 eV": 0.05, "1.5 eV": 0.09, "2 eV": 1.9, "3 eV": 5.7, "5 eV": 7.4}, "colour_CIELAB": {"L*": 63, "a*": 0, "b*": 1, "C*": 1}, "sunlight_absorbed_by_an_opaque_piece_percent": 72, "daylight_through_a_10_nm_film_percent": 56, "width_of_hyperbolic_range_eV": 0.0, "absorption_of_a_small_sphere_in_water_um2_per_um3": {"400 to 700 nm": 4.9, "700 to 1350 nm": 0.08}, "mean_interband_ε2_from_800_to_2500_nm": 0.04}, "ground_state": {"method": "r²SCAN", "program": "dft", "energy_above_hull_meV_per_atom": 2, "magnetic_order": "none"}, "notes_on_the_results": {"notes": ["In this method it is a semimetal, whose few free carriers depend on how the Fermi level is smeared. Their plasma energy comes out about 0.4 eV, which is too rough to count as a value, and the plasmon gets none either.", "Up to 8 eV, the mean ε₂ of the transitions between bands has local peaks of 11 at 4.1 eV and 8.4 at 7.6 eV. It first reaches 1 at 1.92 eV.", "The absorption of a small sphere of it in water has no strong, clear peak between 0.5 and 5 eV, but rises to 31 μm² per μm³ by 5 eV. The sphere's plasmon needs ε₁ near −3.5 and a small ε₂.", "The remaining notes are on the crystal's structure and ground state.", "The ground state's bands, in r²SCAN, touch or overlap only slightly, and that functional can close a real gap."]}, "run_times": {"this_property": ["r²SCAN single point with independent-particle optics (21 atoms, 256 k-points, 128-point k-mesh for the optics, 134 bands, k·p interpolation between the k-points): 86 s on 4 vCPUs (AMD EPYC)."]}}